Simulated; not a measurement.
{"material": "amorphous Si₇₂N₂₈ at 2.661 g/cm³", "family": "covalent amorphous films", "design": {"base": "Si", "second": "N", "second_percent": 28, "third": null, "third_percent": 0, "fourth": null, "fourth_percent": 0, "packing": 103}, "nominal_atomic_percent": {"N": 28.0, "Si": 72.0}, "method": "One cell of this glass, which learned potentials quenched from the melt and DFT then relaxed. One cell's values scatter about the glass's. Springs hindered gas molecules from forming while it was hot, and where there is Si they also hinder any O from bonding to C or H. The density is an input. So fast a quench leaves far more dangling bonds than a real film has, and the composition may really crystallise or unmix. VASP then calculated the cells in r²SCAN+rVV10 at one k-point, without spin. A cell counts as relaxed if no force is over 0.15 eV/Å. A learned potential proposes how the ions follow a strain or a field, and directions in which it slides are pinned. That can leave one cell's modulus a fifth too high. The moduli are Voigt's averages, an upper bound. Neighbours are counted within 0.4 Å of the sum of their covalent radii but not across four-membered rings, and their means are over the atoms other than hydrogen. The mean bond length averages each kind of bond's median, and leaves out bonds to hydrogen. The formation energy is from the elements' crystals and molecules, whose runs had their own cutoff and k-meshes, with no correction. The electrons' responses are plain r²SCAN's. The spectrum is of independent electrons on a finer mesh, with the empty bands raised by HSE06's shift. The index is at 633 nm, from ε∞ in a finite field, with that spectrum's dispersion. A defect's absorption can pull a cell's index below √ε∞.", "check_against_measurements": {"summary": "Against measurements on deposited films, at their measured densities, this method's mean error, and its root-mean-square error in a change, were: Young's modulus 15% high and 31% (9 cases, and 4 with no value); index 31% high and 76% (10 cases, and 7 with no value); dielectric constant κ 4% low and 23% (13 cases, and 1 with no value). Over amorphous materials of all sorts, they were 1% high and 2% for 50 bond lengths, and 1% high and 13% for 53 coordination numbers. The index did no better than predicting no change. No formation energy or thermal conductivity was compared.", "properties": {"Young's modulus": {"bar": "missed, with an error in a change of 31%, against a bar of 22% and 143% for predicting no change", "least_change_taken_as_resolved": "37%"}, "dielectric constant κ": {"bar": "missed, with an error in a change of 23%, against a bar of 15% and 40% for predicting no change", "least_change_taken_as_resolved": "27%"}, "mean bond length": {"bar": "missed, with an error in a change of 2.7% among films, against a bar of 2% and 22% for predicting no change", "least_change_taken_as_resolved": "4%"}, "mean coordination number": {"bar": "missed, with an error in a change of 13% (15% among films), against a bar of 10% and 69% for predicting no change", "least_change_taken_as_resolved": "17%"}}, "failed": {"refractive index": "an error in a change of 76%, against a bar of 3.5% and 18% for predicting no change"}}, "atoms_in_the_cell": {"N": 28, "Si": 72}, "density_g_per_cm3": 2.661, "youngs_modulus_gpa": 157.156, "mean_coordination": 3.72, "mean_bond_length_angstrom": 2.08, "formation_energy_ev_per_atom": -0.301, "pressure_gpa": 1.653, "bulk_modulus_gpa": 106.763, "shear_modulus_gpa": 62.628, "failures": [], "structure_from_the_learned_potential": {"cubic_cell_side_angstrom": 11.464, "positions_angstrom": {"N": [[0.196, 5.78, 10.224], [8.964, 5.023, 0.91], [8.026, 7.504, 11.059], [5.859, 9.769, 1.48], [0.315, 10.454, 9.033], [0.291, 10.92, 0.576], [0.392, 9.993, 6.216], [0.993, 8.433, 10.755], [10.512, 7.277, 0.908], [1.2, 9.74, 3.385], [5.469, 7.147, 2.035], [5.261, 8.04, 10.703], [8.77, 5.275, 9.57], [1.559, 1.006, 2.405], [4.328, 9.108, 3.852], [2.951, 10.013, 1.656], [7.305, 0.595, 1.866], [7.075, 8.709, 3.873], [9.788, 9.579, 4.209], [2.458, 7.278, 2.838], [6.365, 5.482, 11.332], [3.63, 6.08, 0.246], [11.426, 0.769, 4.7], [10.895, 5.057, 2.987], [8.625, 9.376, 1.645], [9.864, 9.488, 10.703], [1.311, 3.1, 4.264], [8.971, 7.007, 3.006]], "Si": [[0.142, 7.007, 5.499], [8.296, 6.076, 4.343], [2.764, 8.973, 3.027], [10.163, 1.845, 4.043], [6.685, 11.283, 5.407], [8.52, 8.683, 6.96], [10.683, 0.941, 0.545], [0.486, 6.943, 0.033], [4.45, 10.774, 1.143], [7.872, 2.028, 8.505], [0.097, 3.473, 3.014], [0.967, 2.276, 1.261], [5.583, 1.093, 2.219], [3.506, 4.367, 2.477], [6.075, 3.638, 5.456], [8.862, 1.417, 2.066], [10.371, 5.291, 4.703], [7.406, 9.785, 8.644], [4.69, 8.549, 7.374], [3.201, 1.712, 7.375], [1.734, 5.28, 7.009], [2.52, 2.734, 10.996], [8.09, 5.562, 7.962], [5.207, 6.735, 0.369], [0.03, 3.78, 7.708], [10.433, 5.474, 9.059], [8.062, 5.79, 11.086], [5.71, 8.674, 2.805], [6.215, 3.747, 0.13], [2.039, 8.148, 9.339], [3.771, 3.856, 6.68], [7.073, 4.339, 3.438], [0.026, 9.255, 4.612], [4.381, 2.765, 1.057], [7.407, 10.488, 1.083], [8.682, 8.687, 3.197], [6.786, 7.992, 9.912], [8.007, 3.574, 6.805], [8.963, 10.471, 5.526], [7.029, 7.725, 5.378], [11.324, 0.583, 8.515], [10.965, 0.055, 6.209], [2.631, 4.189, 4.575], [8.123, 3.57, 1.48], [1.671, 5.894, 9.217], [6.089, 6.663, 8.07], [1.406, 10.809, 1.927], [6.584, 0.222, 7.683], [0.065, 9.866, 10.668], [2.333, 6.179, 1.454], [5.356, 1.541, 4.517], [4.778, 1.002, 8.902], [9.282, 8.393, 0.375], [3.296, 4.918, 10.424], [3.383, 6.893, 6.327], [10.069, 3.324, 5.868], [5.284, 5.746, 3.074], [8.591, 10.658, 10.398], [3.704, 11.155, 10.427], [2.168, 6.519, 4.415], [6.005, 2.882, 9.496], [4.865, 4.733, 8.63], [9.587, 1.247, 9.893], [3.357, 0.551, 5.37], [4.153, 8.998, 9.703], [10.428, 7.403, 7.54], [4.672, 9.984, 5.344], [0.55, 9.219, 7.805], [9.899, 6.042, 1.952], [1.454, 2.216, 8.835], [1.496, 1.344, 4.125], [5.356, 6.049, 5.419]]}}, "structure_relaxed_by_dft": {"cubic_cell_side_angstrom": 11.464, "positions_angstrom": {"N": [[0.186, 5.769, 10.226], [8.979, 5.031, 0.875], [8.017, 7.523, 11.062], [5.854, 9.791, 1.516], [0.312, 10.429, 9.031], [0.282, 10.913, 0.582], [0.393, 9.971, 6.218], [0.975, 8.421, 10.758], [10.514, 7.282, 0.906], [1.195, 9.719, 3.384], [5.439, 7.156, 2.03], [5.237, 8.106, 10.74], [8.762, 5.319, 9.537], [1.557, 0.988, 2.422], [4.32, 9.089, 3.872], [2.962, 10.006, 1.675], [7.301, 0.597, 1.886], [7.072, 8.678, 3.867], [9.775, 9.6, 4.199], [2.454, 7.247, 2.822], [6.363, 5.513, 11.348], [3.64, 6.072, 0.222], [11.418, 0.754, 4.713], [10.903, 5.035, 2.966], [8.616, 9.382, 1.647], [9.854, 9.497, 10.702], [1.316, 3.075, 4.278], [8.993, 7.014, 2.998]], "Si": [[0.121, 7.043, 5.452], [8.32, 6.04, 4.309], [2.759, 8.947, 3.029], [10.154, 1.824, 4.038], [6.688, 11.289, 5.438], [8.504, 8.674, 6.94], [10.696, 0.952, 0.57], [0.484, 6.933, 0.037], [4.449, 10.799, 1.186], [7.939, 2.063, 8.529], [0.108, 3.441, 3.002], [1.006, 2.265, 1.256], [5.594, 1.119, 2.279], [3.505, 4.344, 2.447], [6.16, 3.682, 5.402], [8.859, 1.423, 2.065], [10.393, 5.304, 4.681], [7.381, 9.763, 8.625], [4.623, 8.546, 7.445], [3.216, 1.689, 7.409], [1.746, 5.294, 7.067], [2.562, 2.66, 10.98], [8.086, 5.626, 7.922], [5.191, 6.761, 0.362], [0.033, 3.791, 7.657], [10.441, 5.458, 9.046], [8.06, 5.807, 11.066], [5.699, 8.669, 2.814], [6.213, 3.77, 0.119], [2.051, 8.133, 9.378], [3.619, 3.877, 6.757], [7.082, 4.345, 3.366], [0.005, 9.236, 4.597], [4.413, 2.736, 1.05], [7.398, 10.488, 1.087], [8.685, 8.69, 3.192], [6.764, 8.023, 9.946], [8.037, 3.579, 6.797], [8.946, 10.487, 5.515], [7.043, 7.67, 5.352], [11.302, 0.559, 8.514], [10.955, 0.03, 6.221], [2.661, 4.151, 4.548], [8.136, 3.58, 1.444], [1.698, 5.872, 9.264], [6.068, 6.734, 8.122], [1.409, 10.796, 1.93], [6.636, 0.253, 7.715], [0.053, 9.859, 10.673], [2.34, 6.153, 1.43], [5.371, 1.577, 4.567], [4.827, 1.023, 8.932], [9.28, 8.399, 0.379], [3.324, 4.879, 10.421], [3.365, 6.911, 6.289], [10.074, 3.34, 5.822], [5.277, 5.723, 3.032], [8.555, 10.636, 10.38], [3.704, 11.252, 10.491], [2.144, 6.496, 4.403], [6.056, 2.917, 9.478], [4.901, 4.732, 8.61], [9.591, 1.2, 9.926], [3.373, 0.553, 5.388], [4.108, 9.063, 9.748], [10.42, 7.372, 7.517], [4.678, 9.965, 5.369], [0.559, 9.2, 7.807], [9.906, 6.037, 1.939], [1.441, 2.202, 8.807], [1.503, 1.323, 4.144], [5.339, 6.035, 5.361]]}}, "run_times": ["melt and quenches on learned NEPs in LAMMPS, and an anneal on PET-MAD-S 1.6, 6 runs (100 atoms): 2,699 to 5,396 s each on 4 vCPUs (AMD EPYC, Intel Xeon).", "r²SCAN+rVV10 relaxation in VASP, 6 runs (100 atoms): 309 to 858 s each on 16 vCPUs (AMD EPYC, Intel Xeon).", "r²SCAN response to a field in VASP, 3 runs (100 atoms): 970 to 2,191 s each on 16 vCPUs (AMD EPYC, Intel Xeon).", "r²SCAN+rVV10 force constants in VASP, 3 runs (100 atoms): 381 to 682 s each on 16 vCPUs (AMD EPYC, Intel Xeon).", "r²SCAN+rVV10 elastic constants in VASP, 6 runs (100 atoms): 660 to 1,255 s each on 16 vCPUs (AMD EPYC, Intel Xeon).", "HSE06 levels in VASP, 4 runs (100 atoms): 87 to 216 s each on 16 vCPUs (AMD EPYC, Intel Xeon).", "r²SCAN optical spectrum in VASP, 4 runs (100 atoms): 371 to 545 s each on 16 vCPUs (AMD EPYC).", "r²SCAN response to a field in VASP, with no result: 69 s on 16 vCPUs (AMD EPYC)."]}